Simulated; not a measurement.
{"formula": "Mg5Pd4Zn4", "space_group": "I4/m", "property": "optical response and colour of a metal", "method": {"name": "r²SCAN", "program": "dft", "known_error": "In our tests on 21 metals, its reflectance near 633 nm missed the measured one by 4 percentage points in the median, but by 19 to 28 in copper, TiN and AuAl₂, and in an earlier test by 38 in VN."}, "notes": ["The spectrum is that of independent particles, without local fields or spin–orbit coupling. The free electrons' damping isn't calculated, but taken as 0.1 eV. The transitions between bands are smeared by 0.1 eV, and their lifetimes, which would smooth peaks and dips, are left out.", "A reflectance is a flat surface's at normal incidence, and the colour is that of its mirror reflection in daylight. They and ε are means over polarisations. The film is free-standing and has that mean ε, and the sunlight is AM1.5G. The sphere is far smaller than the wavelength, and a value for a range is a mean over photon energy. The dip is the lowest clear local minimum from 390 to 750 nm, and its place is only rough.", "The lowest plasmon is taken as the first energy at which ε₁ rises through zero with an ε₂ under 2, or under 5 if that zero is sharp. The strongest peak of energy loss can lie far higher. Over 8 eV ε₁ often grazes zero, so the plasmon can be many eV wide, and another zero could have counted. Its energy hasn't been tested against measurement."], "structure": {"cell": {"a": 10.584, "c": 3.876}, "sites": [["Mg", "2a", 0, 0, 0], ["Mg", "8h", 0.2909, 0.3687, 0], ["Pd", "8h", 0.0573, 0.2388, 0], ["Zn", "8h", 0.1041, 0.5774, 0]], "relaxed_in": "r²SCAN", "starting_structure": "a calculated one from the Alexandria database"}, "values": {"unscreened_plasma_energy_of_free_electrons_eV": 5.91, "least_unscreened_plasma_energy_over_polarisations_eV": 5.59, "polarisation_of_plasmon_and_onset": "along c", "lowest_plasmon_eV": 9.82, "interband_onset_eV": null, "reflectance_percent": {"450 nm": 69, "550 nm": 69, "633 nm": 78, "650 nm": 79}, "permittivity_at_633_nm": {"ε1": -16, "ε2": 11}, "dip_in_reflectance": {"wavelength_nm": 510, "reflectance_percent": 65}, "interband_ε2": {"0.5 eV": 121, "0.75 eV": 61, "1 eV": 40, "1.25 eV": 24, "1.5 eV": 18, "2 eV": 9.8, "3 eV": 6.8, "5 eV": 3.7}, "plasmonic_quality_−ε1/ε2_at_633_nm": 1.5, "colour_CIELAB": {"L*": 87, "a*": 5, "b*": 2, "C*": 6}, "sunlight_absorbed_by_an_opaque_piece_percent": 22, "daylight_through_a_10_nm_film_percent": 33, "width_of_hyperbolic_range_eV": 0.0, "absorption_of_a_small_sphere_in_water_um2_per_um3": {"400 to 700 nm": 20, "700 to 1350 nm": 2.5}, "mean_interband_ε2_from_800_to_2500_nm": 46}, "ground_state": {"method": "r²SCAN", "program": "dft", "energy_above_hull_meV_per_atom": 72, "magnetic_order": "none"}, "notes_on_the_results": {"notes": ["The free electrons' plasma energy is 5.91 eV (5.6 across c and 6.5 along c). The plasmon is given for light polarised along c, where the crystal conducts best. With the transitions between bands, the lowest plasmon lies at 9.82 eV, where that polarisation's ε₁ rises through zero and ε₂, with the free electrons' part, is 1.6.", "For light polarised along c, the ε₂ of the transitions between bands is already over 1 at 0.3 eV, the lowest energy that is looked at, so no onset is given. A clear window, in which it stays under 1 just above the plasmon, is looked for only where the plasmon lies under 5 eV.", "The absorption of a small sphere of it in water has no strong, clear peak between 0.5 and 5 eV, but rises to 138 μm² per μm³ by 5 eV. The sphere's plasmon needs ε₁ near −3.5 and a small ε₂."]}, "run_times": {"this_property": ["r²SCAN single point with independent-particle optics (13 atoms, 324 k-points, 162-point k-mesh for the optics, 173 bands, k·p interpolation between the k-points): 3.4 min on 4 vCPUs (Intel Xeon)."]}}